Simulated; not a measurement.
{"formula": "CrI2", "space_group": "Cmc2_1", "property": "band gap and magnetic moments under pressure", "method": {"name": "r²SCAN+U+rVV10 (U = 1 eV on Cr), from cells of slightly less and more volume with the shape and atoms relaxed, at 0 K", "program": "dft", "known_error": "In our tests of r²SCAN on nine mostly stiff crystals without moments, the gap's dE/d ln V was on average 1.0 eV from the measured one and its dE/dP 7 meV per GPa, though a soft crystal's error per GPa can be many times that, and those tests say nothing of a magnet's slopes."}, "notes": ["Its molecules, chains or layers are only weakly bound to one another, so the modulus, and any slope per GPa, is rough.", "The slopes leave out spin–orbit coupling, which can change them.", "The remaining notes are on the crystal's structure and ground state.", "In our tests on five chlorides and bromides, the gap in r²SCAN with a U was up to 1.5 eV too narrow.", "r²SCAN+U+rVV10 can choose the wrong magnetic order, or give one to a crystal that really has none."], "caution": "The crystal's structure or ground state is in some doubt; see the notes after the results.", "structure": {"cell": {"a": 3.945, "b": 7.559, "c": 13.557}, "sites": [["Cr", "4a", 0, 0.1632, 0], ["I", "4a", 0, 0.2065, 0.378], ["I", "4a", 0, 0.4679, 0.6219]], "relaxed_in": "r²SCAN+U+rVV10 (U = 1 eV on Cr)", "starting_structure": "a calculated one from the Materials Project"}, "values": {"gap_slope_with_pressure_meV_per_GPa": -139, "gap_slope_with_log_volume_eV": 2.13, "least_direct_gap_slope_with_log_volume_eV": 1.72, "log_moment_slope_with_log_volume": 0.09, "hydrostatic_bulk_modulus_GPa": 15.3}, "ground_state": {"method": "r²SCAN+U+rVV10", "program": "dft", "energy_above_hull_meV_per_atom": 0, "band_gap_eV": 1.19, "band_gap_with_spin_orbit_eV": 1.17, "magnetic_order": "antiferromagnetic"}, "notes_on_the_results": {"notes": ["With 2% less and more volume (steps of 0.02 in ln V), and the shape and atoms relaxed, in the same magnetic order, the pressure changes by +0.34 and −0.27 GPa, which is a bulk modulus of 15.3 GPa. Each 1% of volume changes a by 0.09%, b by 0.37% and c by 0.54%.", "The r²SCAN+U+rVV10 gap changes by −44 meV when squeezed and by +41 meV when stretched, so dE/d ln V is 2.13 eV and dE/dP is −138.5 meV per GPa.", "The least direct gap changes by −36 meV when squeezed and by +33 meV when stretched, so its dE/d ln V is 1.72 eV and its dE/dP is −112.3 meV per GPa.", "The integral of the spin density's size, which is 1.46 μB per atom, changes by −0.19% when squeezed and by +0.17% when stretched, so d ln m/d ln V is 0.09.", "The remaining notes are on the crystal's structure and ground state.", "The crystal's relaxation moved far from the starting structure.", "The lowest calculated mixture of competing phases rests on the fitted energy of Cr, with which that metal's compounds are usually off by 0.1 eV for each of its atoms, and seldom by over 0.3. Alloys and other metal-rich compounds of Cr are left out in r²SCAN+U+rVV10, and one of them might lower the mixture."]}, "run_times": {"this_property": ["r²SCAN+U+rVV10 relaxation in a fixed cell, 6 runs (12 atoms, 120 k-points, spin-polarised): from 20 s (1 step) to 49 s (4 steps) on 16 vCPUs (AMD EPYC), summing to 3.7 min.", "r²SCAN+U+rVV10 single point with band energies, 3 runs (12 atoms, 120 k-points, bands at 41 k-points, spin-polarised): 24 to 26 s each on 16 vCPUs (AMD EPYC), summing to 75 s.", "Together these used 79 vCPU-minutes."]}}